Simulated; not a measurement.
{"material": "amorphous P₀.₈Si₀.₂O₂.₀₆N₀.₂₃ on GaN", "family": "amorphous insulators on GaN and silicon carbide", "design": {"channel": "GaN", "host": "P", "guest": "Si", "share": 0.2, "nitrogen": 0.1}, "what": "one periodic stack of amorphous P₀.₈Si₀.₂O₂.₀₆N₀.₂₃ and GaN(0001), with two interfaces", "formula": "Ga120H18N129O82P29Si7", "method": "Quenched from the melt with the learned potential PET-MAD, and partly relaxed in r²SCAN with the channel's inner planes held. The barriers use this stack's line-up, HSE06 edges for the channel, and dielectric-dependent PBE0 edges for the vibrating glass. The channel is two mirrored halves, whose backs are capped with hydrogen and face each other across a gap.", "check_against_measurements": {"summary": "Barriers for holes were compared with 18 photoemission values from three groups, mostly of simple oxides on GaN. A change of insulator within one group's values was 0.63 eV off, against 1.03 eV for predicting no change, but among the metal oxides alone it was hardly better than predicting no change. Barriers for electrons failed the same check (1.6 eV off, no better than no change), and oxynitrides, the interface's own dipole and the other properties are unchecked.", "properties": {"barrier for holes": {"bar": "missed, with an error in a change of 0.63 eV, where 0.5 was allowed and predicting no change gives 1.03", "least_change_taken_as_resolved": "0.65 eV"}}, "failed": {"barrier for electrons": "an error in a change of 1.63 eV, against a bar of 0.50 and 1.60 for predicting no change"}}, "known_limit": "Against 12 measured cases on GaN and SiC, ten of this method's conduction edges were within about 0.8 eV, as often high as low. MgO's was about 3 eV too low, and that of an oxide of Al and Ti 1.5 eV too high. So a change in the barrier for electrons between insulators was no better than predicting none.", "caveats": ["By our own rule, a cell is partly crystallised if its cations' strongest Bragg peak is over half a perfect crystal's. Glassy ones have 0.15 to 0.4 of it, and some lie between.", "The hybrid's gaps of these glasses can miss those of real films by about 2 eV either way. Silica's is 9.9 eV against a measured 8.9 (Afanas'ev and Stesmans, 2000), and MgO's barriers on GaN are 2.3 eV for holes and 0.1 for electrons, against a measured 1.2 and 2.8 (Supardan and colleagues, 2019)."], "quench_ps": 14.1, "partly_crystallised": false, "strongest_bragg_peak_of_the_cations": 0.186, "barriers_ev": {"electrons": null, "holes": null}, "r2scan_gap_at_one_k_point_ev": 0.114, "largest_force_left_ev_angstrom": 0.343, "structure_from_learned_potential": {"lattice_angstrom": [[9.567, 5.524, 0.0], [-9.567, 5.524, 0.0], [0.0, 0.0, 49.22]], "sites_fractional": [["Ga", 0.9988, 0.5006, 0.5724], ["Ga", 0.1616, 0.8315, 0.5656], ["Ga", 0.0054, 0.0203, 0.5653], ["Ga", 0.1729, 0.3496, 0.5715], ["Ga", 0.3432, 0.673, 0.57], ["Ga", 0.3344, 0.1617, 0.5683], ["Ga", 0.493, 0.4936, 0.5671], ["Ga", 0.6812, 0.8452, 0.5724], ["Ga", 0.5018, 0.0039, 0.5692], ["Ga", 0.6657, 0.3409, 0.5698], ["Ga", 0.8344, 0.6707, 0.5695], ["Ga", 0.8341, 0.1755, 0.5714], ["N", 0.1688, 0.6643, 0.5576], ["N", 0.3319, 0.9957, 0.5558], ["N", 0.1789, 0.1825, 0.5566], ["N", 0.3355, 0.5069, 0.5556], ["N", 0.5111, 0.8406, 0.5585], ["N", 0.4997, 0.3309, 0.5547], ["N", 0.6644, 0.6691, 0.5597], ["N", 0.8307, 0.0089, 0.5558], ["N", 0.6661, 0.1735, 0.5576], ["N", 0.8349, 0.5053, 0.5572], ["N", 0.9968, 0.8434, 0.556], ["N", 0.0017, 0.337, 0.558], ["Ga", 0.1667, 0.6642, 0.5174], ["Ga", 0.3338, 0.0, 0.5163], ["Ga", 0.1697, 0.1703, 0.5168], ["Ga", 0.3326, 0.5002, 0.5166], ["Ga", 0.5018, 0.8341, 0.5178], ["Ga", 0.5005, 0.3327, 0.5161], ["Ga", 0.6665, 0.6677, 0.5178], ["Ga", 0.8313, 0.001, 0.5166], ["Ga", 0.6671, 0.168, 0.5176], ["Ga", 0.8337, 0.5001, 0.5174], ["Ga", 0.9988, 0.8342, 0.5163], ["Ga", 0.0002, 0.3335, 0.518], ["N", 0.0, 0.5, 0.5043], ["N", 0.1667, 0.8333, 0.5043], ["N", 0.0, 0.0, 0.5043], ["N", 0.1667, 0.3333, 0.5043], ["N", 0.3333, 0.6667, 0.5043], ["N", 0.3333, 0.1667, 0.5043], ["N", 0.5, 0.5, 0.5043], ["N", 0.6667, 0.8333, 0.5043], ["N", 0.5, 0.0, 0.5043], ["N", 0.6667, 0.3333, 0.5043], ["N", 0.8333, 0.6667, 0.5043], ["N", 0.8333, 0.1667, 0.5043], ["Ga", 0.0, 0.5, 0.4645], ["Ga", 0.1667, 0.8333, 0.4645], ["Ga", 0.0, 0.0, 0.4645], ["Ga", 0.1667, 0.3333, 0.4645], ["Ga", 0.3333, 0.6667, 0.4645], ["Ga", 0.3333, 0.1667, 0.4645], ["Ga", 0.5, 0.5, 0.4645], ["Ga", 0.6667, 0.8333, 0.4645], ["Ga", 0.5, 0.0, 0.4645], ["Ga", 0.6667, 0.3333, 0.4645], ["Ga", 0.8333, 0.6667, 0.4645], ["Ga", 0.8333, 0.1667, 0.4645], ["N", 0.1667, 0.6667, 0.4515], ["N", 0.3333, 1.0, 0.4515], ["N", 0.1667, 0.1667, 0.4515], ["N", 0.3333, 0.5, 0.4515], ["N", 0.5, 0.8333, 0.4515], ["N", 0.5, 0.3333, 0.4515], ["N", 0.6667, 0.6667, 0.4515], ["N", 0.8333, 1.0, 0.4515], ["N", 0.6667, 0.1667, 0.4515], ["N", 0.8333, 0.5, 0.4515], ["N", 0.0, 0.8333, 0.4515], ["N", 1.0, 0.3333, 0.4515], ["Ga", 0.1667, 0.6667, 0.4117], ["Ga", 0.3333, 1.0, 0.4117], ["Ga", 0.1667, 0.1667, 0.4117], ["Ga", 0.3333, 0.5, 0.4117], ["Ga", 0.5, 0.8333, 0.4117], ["Ga", 0.5, 0.3333, 0.4117], ["Ga", 0.6667, 0.6667, 0.4117], ["Ga", 0.8333, 1.0, 0.4117], ["Ga", 0.6667, 0.1667, 0.4117], ["Ga", 0.8333, 0.5, 0.4117], ["Ga", 0.0, 0.8333, 0.4117], ["Ga", 1.0, 0.3333, 0.4117], ["N", 0.0, 0.5, 0.3987], ["N", 0.1667, 0.8333, 0.3987], ["N", 0.0, 0.0, 0.3987], ["N", 0.1667, 0.3333, 0.3987], ["N", 0.3333, 0.6667, 0.3987], ["N", 0.3333, 0.1667, 0.3987], ["N", 0.5, 0.5, 0.3987], ["N", 0.6667, 0.8333, 0.3987], ["N", 0.5, 0.0, 0.3987], ["N", 0.6667, 0.3333, 0.3987], ["N", 0.8333, 0.6667, 0.3987], ["N", 0.8333, 0.1667, 0.3987], ["Ga", 0.0, 0.5, 0.359], ["Ga", 0.1667, 0.8333, 0.359], ["Ga", 0.0, 0.0, 0.359], ["Ga", 0.1667, 0.3333, 0.359], ["Ga", 0.3333, 0.6667, 0.359], ["Ga", 0.3333, 0.1667, 0.359], ["Ga", 0.5, 0.5, 0.359], ["Ga", 0.6667, 0.8333, 0.359], ["Ga", 0.5, 0.0, 0.359], ["Ga", 0.6667, 0.3333, 0.359], ["Ga", 0.8333, 0.6667, 0.359], ["Ga", 0.8333, 0.1667, 0.359], ["N", 0.1667, 0.6667, 0.346], ["N", 0.3333, 1.0, 0.346], ["N", 0.1667, 0.1667, 0.346], ["N", 0.3333, 0.5, 0.346], ["N", 0.5, 0.8333, 0.346], ["N", 0.5, 0.3333, 0.346], ["N", 0.6667, 0.6667, 0.346], ["N", 0.8333, 1.0, 0.346], ["N", 0.6667, 0.1667, 0.346], ["N", 0.8333, 0.5, 0.346], ["N", 0.0, 0.8333, 0.346], ["N", 1.0, 0.3333, 0.346], ["H", 0.3333, 1.0, 0.3253], ["H", 0.1667, 0.1667, 0.3253], ["H", 0.3333, 0.5, 0.3253], ["H", 0.5, 0.8333, 0.3253], ["H", 0.6667, 0.6667, 0.3253], ["H", 0.6667, 0.1667, 0.3253], ["H", 0.8333, 0.5, 0.3253], ["H", 0.0, 0.8333, 0.3253], ["H", 1.0, 0.3333, 0.3253], ["Ga", 0.0041, 0.5034, 0.999], ["Ga", 0.1684, 0.8357, 0.0031], ["Ga", 0.0039, 0.0042, 0.0019], ["Ga", 0.1646, 0.3298, 0.0029], ["Ga", 0.3377, 0.6693, 0.9997], ["Ga", 0.335, 0.165, 0.0058], ["Ga", 0.4938, 0.4902, 0.9972], ["Ga", 0.6697, 0.8328, 0.0015], ["Ga", 0.4969, 0.9957, 0.0007], ["Ga", 0.6751, 0.3332, 0.999], ["Ga", 0.8397, 0.675, 0.9998], ["Ga", 0.8328, 0.1661, 0.9999], ["N", 0.1709, 0.6676, 0.0128], ["N", 0.3359, 0.9982, 0.015], ["N", 0.1675, 0.167, 0.0165], ["N", 0.3342, 0.5003, 0.0119], ["N", 0.5035, 0.8332, 0.0134], ["N", 0.5084, 0.3352, 0.0123], ["N", 0.6632, 0.6592, 0.0111], ["N", 0.836, 0.0018, 0.0132], ["N", 0.6638, 0.1628, 0.0127], ["N", 0.8387, 0.5063, 0.0117], ["N", 0.0012, 0.8368, 0.015], ["N", 0.9983, 0.3352, 0.0127], ["Ga", 0.1672, 0.6661, 0.0528], ["Ga", 0.334, 0.9991, 0.0541], ["Ga", 0.1658, 0.1661, 0.0547], ["Ga", 0.3344, 0.5006, 0.0524], ["Ga", 0.5004, 0.8335, 0.053], ["Ga", 0.503, 0.3355, 0.0527], ["Ga", 0.666, 0.6648, 0.052], ["Ga", 0.8341, 0.0008, 0.053], ["Ga", 0.666, 0.1661, 0.0526], ["Ga", 0.8345, 0.5013, 0.0522], ["Ga", 0.9998, 0.8338, 0.0538], ["Ga", 0.9992, 0.3337, 0.0527], ["N", 0.0, 0.5, 0.0658], ["N", 0.1667, 0.8333, 0.0658], ["N", 0.0, 0.0, 0.0658], ["N", 0.1667, 0.3333, 0.0658], ["N", 0.3333, 0.6667, 0.0658], ["N", 0.3333, 0.1667, 0.0658], ["N", 0.5, 0.5, 0.0658], ["N", 0.6667, 0.8333, 0.0658], ["N", 0.5, 0.0, 0.0658], ["N", 0.6667, 0.3333, 0.0658], ["N", 0.8333, 0.6667, 0.0658], ["N", 0.8333, 0.1667, 0.0658], ["Ga", 0.0, 0.5, 0.1055], ["Ga", 0.1667, 0.8333, 0.1055], ["Ga", 0.0, 0.0, 0.1055], ["Ga", 0.1667, 0.3333, 0.1055], ["Ga", 0.3333, 0.6667, 0.1055], ["Ga", 0.3333, 0.1667, 0.1055], ["Ga", 0.5, 0.5, 0.1055], ["Ga", 0.6667, 0.8333, 0.1055], ["Ga", 0.5, 0.0, 0.1055], ["Ga", 0.6667, 0.3333, 0.1055], ["Ga", 0.8333, 0.6667, 0.1055], ["Ga", 0.8333, 0.1667, 0.1055], ["N", 0.1667, 0.6667, 0.1185], ["N", 0.3333, 1.0, 0.1185], ["N", 0.1667, 0.1667, 0.1185], ["N", 0.3333, 0.5, 0.1185], ["N", 0.5, 0.8333, 0.1185], ["N", 0.5, 0.3333, 0.1185], ["N", 0.6667, 0.6667, 0.1185], ["N", 0.8333, 1.0, 0.1185], ["N", 0.6667, 0.1667, 0.1185], ["N", 0.8333, 0.5, 0.1185], ["N", 0.0, 0.8333, 0.1185], ["N", 1.0, 0.3333, 0.1185], ["Ga", 0.1667, 0.6667, 0.1583], ["Ga", 0.3333, 1.0, 0.1583], ["Ga", 0.1667, 0.1667, 0.1583], ["Ga", 0.3333, 0.5, 0.1583], ["Ga", 0.5, 0.8333, 0.1583], ["Ga", 0.5, 0.3333, 0.1583], ["Ga", 0.6667, 0.6667, 0.1583], ["Ga", 0.8333, 1.0, 0.1583], ["Ga", 0.6667, 0.1667, 0.1583], ["Ga", 0.8333, 0.5, 0.1583], ["Ga", 0.0, 0.8333, 0.1583], ["Ga", 1.0, 0.3333, 0.1583], ["N", 0.0, 0.5, 0.1713], ["N", 0.1667, 0.8333, 0.1713], ["N", 0.0, 0.0, 0.1713], ["N", 0.1667, 0.3333, 0.1713], ["N", 0.3333, 0.6667, 0.1713], ["N", 0.3333, 0.1667, 0.1713], ["N", 0.5, 0.5, 0.1713], ["N", 0.6667, 0.8333, 0.1713], ["N", 0.5, 0.0, 0.1713], ["N", 0.6667, 0.3333, 0.1713], ["N", 0.8333, 0.6667, 0.1713], ["N", 0.8333, 0.1667, 0.1713], ["Ga", 0.0, 0.5, 0.2111], ["Ga", 0.1667, 0.8333, 0.2111], ["Ga", 0.0, 0.0, 0.2111], ["Ga", 0.1667, 0.3333, 0.2111], ["Ga", 0.3333, 0.6667, 0.2111], ["Ga", 0.3333, 0.1667, 0.2111], ["Ga", 0.5, 0.5, 0.2111], ["Ga", 0.6667, 0.8333, 0.2111], ["Ga", 0.5, 0.0, 0.2111], ["Ga", 0.6667, 0.3333, 0.2111], ["Ga", 0.8333, 0.6667, 0.2111], ["Ga", 0.8333, 0.1667, 0.2111], ["N", 0.1667, 0.6667, 0.2241], ["N", 0.3333, 1.0, 0.2241], ["N", 0.1667, 0.1667, 0.2241], ["N", 0.3333, 0.5, 0.2241], ["N", 0.5, 0.8333, 0.2241], ["N", 0.5, 0.3333, 0.2241], ["N", 0.6667, 0.6667, 0.2241], ["N", 0.8333, 1.0, 0.2241], ["N", 0.6667, 0.1667, 0.2241], ["N", 0.8333, 0.5, 0.2241], ["N", 0.0, 0.8333, 0.2241], ["N", 1.0, 0.3333, 0.2241], ["H", 0.3333, 1.0, 0.2448], ["H", 0.1667, 0.1667, 0.2448], ["H", 0.3333, 0.5, 0.2448], ["H", 0.5, 0.8333, 0.2448], ["H", 0.6667, 0.6667, 0.2448], ["H", 0.6667, 0.1667, 0.2448], ["H", 0.8333, 0.5, 0.2448], ["H", 0.0, 0.8333, 0.2448], ["H", 1.0, 0.3333, 0.2448], ["P", 0.4232, 0.3604, 0.9341], ["P", 0.1988, 0.766, 0.8535], ["O", 0.2408, 0.8651, 0.686], ["O", 0.7604, 0.3354, 0.6455], ["O", 0.0534, 0.8665, 0.923], ["O", 0.9146, 0.7027, 0.6988], ["O", 0.3181, 0.7945, 0.7412], ["O", 0.5837, 0.7169, 0.6997], ["O", 0.8164, 0.161, 0.9628], ["O", 0.3371, 0.3887, 0.8505], ["P", 0.5038, 0.6048, 0.9008], ["P", 0.7637, 0.2412, 0.9447], ["O", 0.1395, 0.168, 0.8253], ["Si", 0.0, 0.7343, 0.9017], ["O", 0.6833, 0.9788, 0.712], ["O", 0.8944, 0.1643, 0.6897], ["P", 0.6845, 0.8457, 0.9345], ["O", 0.6968, 0.8358, 0.965], ["O", 0.6137, 0.3706, 0.6061], ["O", 0.8611, 0.7229, 0.8899], ["O", 0.8034, 0.2065, 0.6076], ["P", 0.8906, 0.5743, 0.8268], ["N", 0.0442, 0.0117, 0.9617], ["N", 0.0707, 0.6956, 0.8307], ["O", 0.1279, 0.9477, 0.8097], ["O", 0.0544, 0.6475, 0.7314], ["O", 0.8533, 0.8235, 0.6614], ["Si", 0.6378, 0.2517, 0.6675], ["O", 0.7925, 0.5653, 0.8507], ["O", 0.8061, 0.93, 0.9179], ["O", 0.0574, 0.5301, 0.962], ["P", 0.5332, 0.4403, 0.6675], ["O", 0.1764, 0.4661, 0.6041], ["O", 0.6309, 0.5729, 0.6554], ["O", 0.6513, 0.6757, 0.7888], ["O", 0.9585, 0.0801, 0.6469], ["O", 0.3015, 0.9047, 0.8434], ["P", 0.4205, 0.8339, 0.9454], ["O", 0.0289, 0.7437, 0.6468], ["N", 0.7689, 0.8004, 0.8416], ["O", 0.441, 0.9531, 0.9638], ["Si", 0.1746, 0.7561, 0.6597], ["O", 0.6565, 0.1583, 0.925], ["O", 0.0055, 0.1178, 0.5982], ["O", 0.857, 0.4512, 0.7053], ["O", 0.021, 0.9325, 0.6193], ["Si", 0.7885, 0.773, 0.8102], ["O", 0.0763, 0.6212, 0.6808], ["O", 0.2708, 0.6759, 0.8617], ["P", 0.3768, 0.3912, 0.7708], ["O", 0.8517, 0.6827, 0.6077], ["O", 0.7778, 0.9031, 0.6098], ["O", 0.9066, 0.3509, 0.9275], ["P", 0.2757, 0.576, 0.6247], ["N", 0.3665, 0.1468, 0.6083], ["O", 0.2563, 0.2332, 0.9287], ["O", 0.3287, 0.1168, 0.7011], ["N", 0.1312, 0.7373, 0.8843], ["Si", 0.0016, 0.2279, 0.6636], ["P", 0.0164, 0.5054, 0.9321], ["P", 0.9154, 0.8348, 0.688], ["O", 0.1429, 0.5364, 0.9139], ["O", 0.0739, 0.9573, 0.6901], ["P", 0.461, 0.3141, 0.6145], ["O", 0.4127, 0.4513, 0.9099], ["O", 0.5965, 0.6114, 0.8776], ["O", 0.526, 0.3178, 0.9298], ["P", 0.7493, 0.7598, 0.7641], ["O", 0.4125, 0.4301, 0.6861], ["O", 0.6858, 0.0044, 0.6595], ["Si", 0.2542, 0.6798, 0.8957], ["O", 0.3741, 0.6999, 0.9621], ["O", 0.6728, 0.8263, 0.7473], ["O", 0.4353, 0.3252, 0.6451], ["O", 0.8893, 0.7426, 0.9633], ["O", 0.7464, 0.3438, 0.9642], ["O", 0.8058, 0.6927, 0.747], ["P", 0.2172, 0.9724, 0.7025], ["P", 0.9717, 0.5939, 0.7041], ["O", 0.1687, 0.9075, 0.7317], ["O", 0.1397, 0.2682, 0.9672], ["Si", 0.7594, 0.6877, 0.8637], ["P", 0.9246, 0.0043, 0.6198], ["P", 0.165, 0.0455, 0.8362], ["O", 0.4033, 0.6576, 0.8972], ["O", 0.4, 0.6797, 0.6072], ["P", 0.409, 0.0409, 0.6262], ["O", 0.2578, 0.5366, 0.6961], ["N", 0.8952, 0.6962, 0.8058], ["P", 0.6833, 0.8353, 0.7154], ["O", 0.1632, 0.2913, 0.6746], ["N", 0.1329, 0.7743, 0.7765], ["O", 0.2854, 0.9164, 0.6388], ["O", 0.3226, 0.5059, 0.6469], ["O", 0.4866, 0.9957, 0.6069], ["N", 0.9937, 0.3441, 0.6451], ["O", 0.6724, 0.1746, 0.6917], ["P", 0.8779, 0.3371, 0.6265], ["O", 0.8462, 0.886, 0.7102], ["O", 0.4003, 0.3946, 0.5998], ["O", 0.8648, 0.4386, 0.8179], ["P", 0.1832, 0.1655, 0.9565], ["P", 0.0321, 0.8612, 0.9537], ["O", 0.4331, 0.4431, 0.9603], ["P", 0.0684, 0.7873, 0.8028], ["P", 0.1821, 0.78, 0.7464], ["O", 0.319, 0.8028, 0.9215], ["P", 0.3088, 0.2895, 0.8284], ["O", 0.1113, 0.784, 0.6011], ["O", 0.9562, 0.5982, 0.923], ["O", 0.2214, 0.6607, 0.6402], ["O", 0.5066, 0.1318, 0.6494], ["O", 0.2552, 0.4045, 0.7635], ["O", 0.0905, 0.9666, 0.8603], ["P", 0.2824, 0.4479, 0.6783], ["O", 0.3062, 0.1586, 0.9694], ["O", 0.1494, 0.8427, 0.966], ["N", 0.3862, 0.3452, 0.8007], ["O", 0.8548, 0.8853, 0.7838], ["P", 0.9962, 0.7785, 0.6188], ["O", 0.5917, 0.3553, 0.6819], ["O", 0.6014, 0.6811, 0.9256], ["O", 0.4924, 0.4164, 0.7527], ["P", 0.7311, 0.0742, 0.6858], ["O", 0.9272, 0.4673, 0.6081], ["O", 0.3286, 0.1544, 0.8373], ["O", 0.5623, 0.8807, 0.9305]]}, "structure_after_r2scan": {"lattice_angstrom": [[9.567, 5.524, 0.0], [-9.567, 5.524, 0.0], [0.0, 0.0, 49.22]], "sites_fractional": [["Ga", 0.9959, 0.4968, 0.5737], ["Ga", 0.1582, 0.8239, 0.5683], ["Ga", 0.0058, 0.0153, 0.5659], ["Ga", 0.1705, 0.3462, 0.571], ["Ga", 0.3411, 0.6704, 0.5711], ["Ga", 0.3339, 0.1612, 0.5684], ["Ga", 0.4939, 0.4936, 0.567], ["Ga", 0.6823, 0.8424, 0.5729], ["Ga", 0.5007, 0.002, 0.5694], ["Ga", 0.6657, 0.3396, 0.57], ["Ga", 0.8314, 0.6659, 0.5703], ["Ga", 0.831, 0.1707, 0.5709], ["N", 0.1685, 0.6602, 0.5578], ["N", 0.3268, 0.9904, 0.5565], ["N", 0.1773, 0.1807, 0.5565], ["N", 0.3348, 0.5057, 0.5559], ["N", 0.5102, 0.8374, 0.5591], ["N", 0.4996, 0.3304, 0.5545], ["N", 0.6646, 0.6676, 0.559], ["N", 0.8322, 0.0067, 0.556], ["N", 0.6649, 0.1718, 0.5573], ["N", 0.8351, 0.5033, 0.5573], ["N", 0.9965, 0.8392, 0.5568], ["N", 0.9989, 0.3338, 0.5579], ["Ga", 0.1666, 0.6641, 0.5179], ["Ga", 0.3325, 0.9986, 0.5169], ["Ga", 0.1695, 0.1704, 0.5169], ["Ga", 0.3326, 0.5005, 0.5169], ["Ga", 0.5017, 0.8335, 0.5183], ["Ga", 0.5005, 0.3326, 0.5162], ["Ga", 0.6668, 0.6677, 0.5179], ["Ga", 0.8316, 0.0009, 0.5169], ["Ga", 0.6668, 0.1681, 0.5176], ["Ga", 0.834, 0.5, 0.5177], ["Ga", 0.9993, 0.8336, 0.517], ["Ga", 0.9997, 0.3336, 0.5181], ["N", 0.0, 0.5, 0.5043], ["N", 0.1667, 0.8333, 0.5043], ["N", 0.0, 0.0, 0.5043], ["N", 0.1667, 0.3333, 0.5043], ["N", 0.3333, 0.6667, 0.5043], ["N", 0.3333, 0.1667, 0.5043], ["N", 0.5, 0.5, 0.5043], ["N", 0.6667, 0.8333, 0.5043], ["N", 0.5, 0.0, 0.5043], ["N", 0.6667, 0.3333, 0.5043], ["N", 0.8333, 0.6667, 0.5043], ["N", 0.8333, 0.1667, 0.5043], ["Ga", 0.0, 0.5, 0.4645], ["Ga", 0.1667, 0.8333, 0.4645], ["Ga", 0.0, 0.0, 0.4645], ["Ga", 0.1667, 0.3333, 0.4645], ["Ga", 0.3333, 0.6667, 0.4645], ["Ga", 0.3333, 0.1667, 0.4645], ["Ga", 0.5, 0.5, 0.4645], ["Ga", 0.6667, 0.8333, 0.4645], ["Ga", 0.5, 0.0, 0.4645], ["Ga", 0.6667, 0.3333, 0.4645], ["Ga", 0.8333, 0.6667, 0.4645], ["Ga", 0.8333, 0.1667, 0.4645], ["N", 0.1667, 0.6667, 0.4515], ["N", 0.3333, 1.0, 0.4515], ["N", 0.1667, 0.1667, 0.4515], ["N", 0.3333, 0.5, 0.4515], ["N", 0.5, 0.8333, 0.4515], ["N", 0.5, 0.3333, 0.4515], ["N", 0.6667, 0.6667, 0.4515], ["N", 0.8333, 1.0, 0.4515], ["N", 0.6667, 0.1667, 0.4515], ["N", 0.8333, 0.5, 0.4515], ["N", 0.0, 0.8333, 0.4515], ["N", 1.0, 0.3333, 0.4515], ["Ga", 0.1667, 0.6667, 0.4117], ["Ga", 0.3333, 1.0, 0.4117], ["Ga", 0.1667, 0.1667, 0.4117], ["Ga", 0.3333, 0.5, 0.4117], ["Ga", 0.5, 0.8333, 0.4117], ["Ga", 0.5, 0.3333, 0.4117], ["Ga", 0.6667, 0.6667, 0.4117], ["Ga", 0.8333, 1.0, 0.4117], ["Ga", 0.6667, 0.1667, 0.4117], ["Ga", 0.8333, 0.5, 0.4117], ["Ga", 0.0, 0.8333, 0.4117], ["Ga", 1.0, 0.3333, 0.4117], ["N", 0.0, 0.5, 0.3987], ["N", 0.1667, 0.8333, 0.3987], ["N", 0.0, 0.0, 0.3987], ["N", 0.1667, 0.3333, 0.3987], ["N", 0.3333, 0.6667, 0.3987], ["N", 0.3333, 0.1667, 0.3987], ["N", 0.5, 0.5, 0.3987], ["N", 0.6667, 0.8333, 0.3987], ["N", 0.5, 0.0, 0.3987], ["N", 0.6667, 0.3333, 0.3987], ["N", 0.8333, 0.6667, 0.3987], ["N", 0.8333, 0.1667, 0.3987], ["Ga", 0.0, 0.5, 0.359], ["Ga", 0.1667, 0.8333, 0.359], ["Ga", 0.0, 0.0, 0.359], ["Ga", 0.1667, 0.3333, 0.359], ["Ga", 0.3333, 0.6667, 0.359], ["Ga", 0.3333, 0.1667, 0.359], ["Ga", 0.5, 0.5, 0.359], ["Ga", 0.6667, 0.8333, 0.359], ["Ga", 0.5, 0.0, 0.359], ["Ga", 0.6667, 0.3333, 0.359], ["Ga", 0.8333, 0.6667, 0.359], ["Ga", 0.8333, 0.1667, 0.359], ["N", 0.1667, 0.6667, 0.346], ["N", 0.3333, 1.0, 0.346], ["N", 0.1667, 0.1667, 0.346], ["N", 0.3333, 0.5, 0.346], ["N", 0.5, 0.8333, 0.346], ["N", 0.5, 0.3333, 0.346], ["N", 0.6667, 0.6667, 0.346], ["N", 0.8333, 1.0, 0.346], ["N", 0.6667, 0.1667, 0.346], ["N", 0.8333, 0.5, 0.346], ["N", 0.0, 0.8333, 0.346], ["N", 1.0, 0.3333, 0.346], ["H", 0.3333, 1.0, 0.3253], ["H", 0.1667, 0.1667, 0.3253], ["H", 0.3333, 0.5, 0.3253], ["H", 0.5, 0.8333, 0.3253], ["H", 0.6667, 0.6667, 0.3253], ["H", 0.6667, 0.1667, 0.3253], ["H", 0.8333, 0.5, 0.3253], ["H", 0.0, 0.8333, 0.3253], ["H", 1.0, 0.3333, 0.3253], ["Ga", 0.0038, 0.5021, 0.9989], ["Ga", 0.1674, 0.8349, 0.0015], ["Ga", 0.0041, 0.0031, 0.0005], ["Ga", 0.1636, 0.3289, 0.0022], ["Ga", 0.337, 0.6684, 0.9992], ["Ga", 0.3348, 0.1648, 0.0052], ["Ga", 0.4937, 0.4898, 0.9969], ["Ga", 0.6691, 0.8328, 0.0008], ["Ga", 0.4956, 0.9946, 0.0001], ["Ga", 0.6743, 0.3332, 0.999], ["Ga", 0.8397, 0.6748, 0.9984], ["Ga", 0.8321, 0.1664, 0.9994], ["N", 0.171, 0.6684, 0.0126], ["N", 0.3343, 0.9969, 0.0146], ["N", 0.1668, 0.1658, 0.0161], ["N", 0.3336, 0.4994, 0.0117], ["N", 0.5032, 0.8327, 0.0133], ["N", 0.5074, 0.3347, 0.0125], ["N", 0.6638, 0.6595, 0.0107], ["N", 0.8365, 0.0018, 0.0126], ["N", 0.6627, 0.162, 0.0128], ["N", 0.8389, 0.5068, 0.0116], ["N", 0.0009, 0.8361, 0.0143], ["N", 0.9982, 0.3338, 0.013], ["Ga", 0.1674, 0.6666, 0.0524], ["Ga", 0.3335, 0.9987, 0.0537], ["Ga", 0.1655, 0.1659, 0.0543], ["Ga", 0.334, 0.5004, 0.0521], ["Ga", 0.5004, 0.8335, 0.0527], ["Ga", 0.5027, 0.3353, 0.0525], ["Ga", 0.6663, 0.6648, 0.0516], ["Ga", 0.8343, 0.0009, 0.0525], ["Ga", 0.6657, 0.1658, 0.0524], ["Ga", 0.8347, 0.5018, 0.0519], ["Ga", 0.9998, 0.8338, 0.0532], ["Ga", 0.9992, 0.3334, 0.0526], ["N", 0.0, 0.5, 0.0658], ["N", 0.1667, 0.8333, 0.0658], ["N", 0.0, 0.0, 0.0658], ["N", 0.1667, 0.3333, 0.0658], ["N", 0.3333, 0.6667, 0.0658], ["N", 0.3333, 0.1667, 0.0658], ["N", 0.5, 0.5, 0.0658], ["N", 0.6667, 0.8333, 0.0658], ["N", 0.5, 0.0, 0.0658], ["N", 0.6667, 0.3333, 0.0658], ["N", 0.8333, 0.6667, 0.0658], ["N", 0.8333, 0.1667, 0.0658], ["Ga", 0.0, 0.5, 0.1055], ["Ga", 0.1667, 0.8333, 0.1055], ["Ga", 0.0, 0.0, 0.1055], ["Ga", 0.1667, 0.3333, 0.1055], ["Ga", 0.3333, 0.6667, 0.1055], ["Ga", 0.3333, 0.1667, 0.1055], ["Ga", 0.5, 0.5, 0.1055], ["Ga", 0.6667, 0.8333, 0.1055], ["Ga", 0.5, 0.0, 0.1055], ["Ga", 0.6667, 0.3333, 0.1055], ["Ga", 0.8333, 0.6667, 0.1055], ["Ga", 0.8333, 0.1667, 0.1055], ["N", 0.1667, 0.6667, 0.1185], ["N", 0.3333, 1.0, 0.1185], ["N", 0.1667, 0.1667, 0.1185], ["N", 0.3333, 0.5, 0.1185], ["N", 0.5, 0.8333, 0.1185], ["N", 0.5, 0.3333, 0.1185], ["N", 0.6667, 0.6667, 0.1185], ["N", 0.8333, 1.0, 0.1185], ["N", 0.6667, 0.1667, 0.1185], ["N", 0.8333, 0.5, 0.1185], ["N", 0.0, 0.8333, 0.1185], ["N", 1.0, 0.3333, 0.1185], ["Ga", 0.1667, 0.6667, 0.1583], ["Ga", 0.3333, 1.0, 0.1583], ["Ga", 0.1667, 0.1667, 0.1583], ["Ga", 0.3333, 0.5, 0.1583], ["Ga", 0.5, 0.8333, 0.1583], ["Ga", 0.5, 0.3333, 0.1583], ["Ga", 0.6667, 0.6667, 0.1583], ["Ga", 0.8333, 1.0, 0.1583], ["Ga", 0.6667, 0.1667, 0.1583], ["Ga", 0.8333, 0.5, 0.1583], ["Ga", 0.0, 0.8333, 0.1583], ["Ga", 1.0, 0.3333, 0.1583], ["N", 0.0, 0.5, 0.1713], ["N", 0.1667, 0.8333, 0.1713], ["N", 0.0, 0.0, 0.1713], ["N", 0.1667, 0.3333, 0.1713], ["N", 0.3333, 0.6667, 0.1713], ["N", 0.3333, 0.1667, 0.1713], ["N", 0.5, 0.5, 0.1713], ["N", 0.6667, 0.8333, 0.1713], ["N", 0.5, 0.0, 0.1713], ["N", 0.6667, 0.3333, 0.1713], ["N", 0.8333, 0.6667, 0.1713], ["N", 0.8333, 0.1667, 0.1713], ["Ga", 0.0, 0.5, 0.2111], ["Ga", 0.1667, 0.8333, 0.2111], ["Ga", 0.0, 0.0, 0.2111], ["Ga", 0.1667, 0.3333, 0.2111], ["Ga", 0.3333, 0.6667, 0.2111], ["Ga", 0.3333, 0.1667, 0.2111], ["Ga", 0.5, 0.5, 0.2111], ["Ga", 0.6667, 0.8333, 0.2111], ["Ga", 0.5, 0.0, 0.2111], ["Ga", 0.6667, 0.3333, 0.2111], ["Ga", 0.8333, 0.6667, 0.2111], ["Ga", 0.8333, 0.1667, 0.2111], ["N", 0.1667, 0.6667, 0.2241], ["N", 0.3333, 1.0, 0.2241], ["N", 0.1667, 0.1667, 0.2241], ["N", 0.3333, 0.5, 0.2241], ["N", 0.5, 0.8333, 0.2241], ["N", 0.5, 0.3333, 0.2241], ["N", 0.6667, 0.6667, 0.2241], ["N", 0.8333, 1.0, 0.2241], ["N", 0.6667, 0.1667, 0.2241], ["N", 0.8333, 0.5, 0.2241], ["N", 0.0, 0.8333, 0.2241], ["N", 1.0, 0.3333, 0.2241], ["H", 0.3333, 1.0, 0.2448], ["H", 0.1667, 0.1667, 0.2448], ["H", 0.3333, 0.5, 0.2448], ["H", 0.5, 0.8333, 0.2448], ["H", 0.6667, 0.6667, 0.2448], ["H", 0.6667, 0.1667, 0.2448], ["H", 0.8333, 0.5, 0.2448], ["H", 0.0, 0.8333, 0.2448], ["H", 1.0, 0.3333, 0.2448], ["P", 0.42, 0.3634, 0.9326], ["P", 0.173, 0.706, 0.8518], ["O", 0.2011, 0.8036, 0.6832], ["O", 0.7381, 0.2948, 0.6455], ["O", 0.0547, 0.8751, 0.9208], ["O", 0.8955, 0.6689, 0.7017], ["O", 0.2728, 0.7155, 0.7451], ["O", 0.5652, 0.698, 0.6977], ["O", 0.8149, 0.1675, 0.9627], ["O", 0.3059, 0.3222, 0.8549], ["P", 0.4968, 0.605, 0.901], ["P", 0.7587, 0.2455, 0.9444], ["O", 0.0822, 0.0972, 0.8357], ["Si", 0.0202, 0.7799, 0.8929], ["O", 0.6752, 0.9528, 0.7137], ["O", 0.8831, 0.1387, 0.6903], ["P", 0.6812, 0.8484, 0.9339], ["O", 0.6941, 0.8379, 0.9644], ["O", 0.6202, 0.3711, 0.606], ["O", 0.8536, 0.7034, 0.8889], ["O", 0.7969, 0.1729, 0.6078], ["P", 0.8484, 0.5059, 0.83], ["N", 0.0455, 0.0091, 0.9608], ["N", 0.0286, 0.6298, 0.8326], ["O", 0.057, 0.874, 0.8167], ["O", 0.0078, 0.5944, 0.7371], ["O", 0.8441, 0.7996, 0.6644], ["Si", 0.6142, 0.2132, 0.6681], ["O", 0.7586, 0.5147, 0.8538], ["O", 0.8034, 0.9333, 0.9175], ["O", 0.058, 0.5117, 0.9632], ["P", 0.5292, 0.4166, 0.6702], ["O", 0.1634, 0.4436, 0.6045], ["O", 0.643, 0.5497, 0.6616], ["O", 0.6057, 0.617, 0.7895], ["O", 0.9526, 0.0538, 0.6479], ["O", 0.2677, 0.8316, 0.8363], ["P", 0.4148, 0.829, 0.945], ["O", 0.9928, 0.681, 0.6475], ["N", 0.7533, 0.7557, 0.8395], ["O", 0.4325, 0.9461, 0.964], ["Si", 0.1101, 0.6637, 0.6655], ["O", 0.6458, 0.1563, 0.9263], ["O", 0.0167, 0.0892, 0.6004], ["O", 0.7931, 0.4067, 0.7131], ["O", 0.0082, 0.8923, 0.6228], ["Si", 0.7539, 0.7068, 0.8087], ["O", 0.0145, 0.543, 0.6868], ["O", 0.2302, 0.6104, 0.8626], ["P", 0.2957, 0.3463, 0.7775], ["O", 0.8261, 0.6556, 0.6085], ["O", 0.7784, 0.8844, 0.6095], ["O", 0.8966, 0.3533, 0.9272], ["P", 0.2584, 0.5513, 0.6258], ["N", 0.3705, 0.157, 0.6067], ["O", 0.2571, 0.2289, 0.9282], ["O", 0.3211, 0.0531, 0.7003], ["N", 0.1327, 0.7257, 0.8835], ["Si", 0.9898, 0.201, 0.6642], ["P", 0.0151, 0.5069, 0.9332], ["P", 0.898, 0.8031, 0.6914], ["O", 0.1419, 0.524, 0.9157], ["O", 0.0585, 0.9208, 0.6938], ["P", 0.4687, 0.3203, 0.6142], ["O", 0.3902, 0.46, 0.9125], ["O", 0.5816, 0.589, 0.8787], ["O", 0.5287, 0.3363, 0.9237], ["P", 0.6939, 0.6891, 0.7632], ["O", 0.402, 0.4084, 0.6866], ["O", 0.6774, 0.9704, 0.6606], ["Si", 0.2434, 0.6624, 0.8963], ["O", 0.3768, 0.6969, 0.962], ["O", 0.6337, 0.778, 0.7479], ["O", 0.4397, 0.3225, 0.6447], ["O", 0.8851, 0.7433, 0.962], ["O", 0.7367, 0.3455, 0.964], ["O", 0.7201, 0.6064, 0.7436], ["P", 0.1972, 0.9171, 0.7028], ["P", 0.9179, 0.5413, 0.7109], ["O", 0.151, 0.851, 0.7317], ["O", 0.1423, 0.2658, 0.9669], ["Si", 0.7417, 0.6514, 0.8639], ["P", 0.9241, 0.9763, 0.6211], ["P", 0.1182, 0.9796, 0.841], ["O", 0.4095, 0.6716, 0.8951], ["O", 0.3757, 0.6688, 0.6092], ["P", 0.3935, 0.0348, 0.6239], ["O", 0.2426, 0.5147, 0.6944], ["N", 0.8516, 0.6186, 0.8059], ["P", 0.661, 0.8022, 0.7164], ["O", 0.1539, 0.2684, 0.6744], ["N", 0.106, 0.7475, 0.7793], ["O", 0.2582, 0.9125, 0.6303], ["O", 0.3142, 0.4831, 0.6464], ["O", 0.4908, 0.0055, 0.6062], ["N", 0.9786, 0.3163, 0.6456], ["O", 0.6545, 0.1382, 0.6916], ["P", 0.86, 0.303, 0.6269], ["O", 0.8257, 0.8472, 0.714], ["O", 0.4162, 0.4108, 0.6007], ["O", 0.8167, 0.3658, 0.8232], ["P", 0.1847, 0.1624, 0.9559], ["P", 0.0286, 0.8565, 0.9515], ["O", 0.4359, 0.435, 0.9606], ["P", 0.0244, 0.7218, 0.8055], ["P", 0.149, 0.7255, 0.7501], ["O", 0.3099, 0.7931, 0.922], ["P", 0.2581, 0.2227, 0.8326], ["O", 0.0716, 0.7258, 0.6001], ["O", 0.9736, 0.6112, 0.9259], ["O", 0.1894, 0.6177, 0.6432], ["O", 0.4803, 0.1064, 0.6498], ["O", 0.191, 0.3909, 0.7774], ["O", 0.0686, 0.908, 0.8681], ["P", 0.2726, 0.4247, 0.6781], ["O", 0.3075, 0.1547, 0.9689], ["O", 0.144, 0.8366, 0.9644], ["N", 0.2988, 0.258, 0.8024], ["O", 0.8212, 0.8065, 0.7804], ["P", 0.9716, 0.7353, 0.6205], ["O", 0.5662, 0.3128, 0.6836], ["O", 0.6005, 0.6845, 0.9248], ["O", 0.3964, 0.3684, 0.756], ["P", 0.7196, 0.0427, 0.6867], ["O", 0.9039, 0.4307, 0.6078], ["O", 0.2791, 0.0828, 0.8391], ["O", 0.558, 0.8814, 0.9301]]}, "definitions": "The barrier for holes is the channel's valence edge less the insulator's, and that for electrons is the insulator's conduction edge less the channel's. By our own rule, the glass's valence edge passes over one filled level for every 20 anions, which in oxides usually puts it 0.2 to 0.7 eV under the highest, and with nitrogen can put it further. Its conduction edge passes over up to as many empty levels that are spread over fewer than ten atoms.", "notes_on_the_results": {"why_null": "Most of this design's stacks have no gap, so charge can cross their interfaces and pin the line-up. The mean barriers are left null, as are those of each stack with no gap."}, "run_times": ["r²SCAN and HSE06 on the channel's crystal (4 atoms): 11 s on 16 vCPUs (Intel Xeon).", "melt, quench and vibrations of the glass with PET-MAD, 6 runs (115 atoms): 2,274 to 3,278 s each on 4 vCPUs (AMD EPYC).", "r²SCAN relaxation of the glass in the DFT code, 4 runs (115 atoms): 435 to 1,840 s each on 16 vCPUs (Intel Xeon).", "levels of the glass in the DFT code, once with HSE06 and twice with dielectric-dependent PBE0, 4 runs (115 atoms): 357 to 500 s each on 16 vCPUs (Intel Xeon).", "r²SCAN relaxation of the glass in the DFT code, with no result, 2 runs: 2,215 to 2,988 s each on 16 vCPUs (Intel Xeon).", "melt and quench of the insulator on the channel with PET-MAD, 10 runs (295 atoms): 1,268 to 2,234 s each on 16 vCPUs (AMD EPYC).", "r²SCAN relaxation of the stack in the DFT code, 10 runs (385 atoms): 686 to 2,005 s each on 16 vCPUs (Intel Xeon)."]}